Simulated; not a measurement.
{"formula": "CuCr2O4", "space_group": "I4_1/amd", "property": "surface energy and band edges", "of": {"face": "(1 1 0)", "termination": "half a plane of Cu, with 2 O at 0.91 Å beneath it as cut"}, "method": {"name": "r²SCAN on a slab, with HSE06 for the band edges that are marked so", "program": "dft", "known_error": "Magnets with a gap are untested, and on ten faces of other crystals ionisation energies were on average 0.8 eV too low in r²SCAN and 0.4 eV off in HSE06, and up to 1.7 and 1.1 too low."}, "notes": ["The slab was started in the crystal's magnetic order, and no other was tried at the face.", "The band edges are the crystal's own, and leave out the face's states in the gap.", "The moments are sizes, for each element's outermost atoms, however deep those lie. Each is within a sphere whose radius is about 0.4 of its atom's shortest bond, so a change in that bond at the face changes the value by that alone.", "The cut leaves half of one plane on each side, and a face that ends in a whole plane can have very different values.", "The slab's atoms weren't shaken in DFT, so any distortion that orders the orbitals at the face may have been missed. In our tests with a U on six faces whose ions have a choice of orbitals, shaking lowered two surface energies, by 12 and 23%.", "The slab is bare and stoichiometric. A learned potential (PET-OMat) chose its cut and starting positions, from which r²SCAN relaxed it, with its middle held. A reconstruction may have been missed.", "The remaining notes are on the crystal's structure and ground state.", "r²SCAN binds monovalent Cu in oxides too weakly against divalent Cu and the metal, by about 0.1 eV for each Cu atom in our test against measurement. So it makes Cu₂O unstable against CuO and Cu, though the real one is stable.", "r²SCAN can choose the wrong magnetic order, or give one to a crystal that really has none."], "caution": "Some of these results are doubtful; see the notes after them.", "values": {"surface_energy_J_per_m2": 1.48, "ionisation_energy_eV": 5.05, "electron_affinity_eV": 4.79, "ionisation_energy_hse06_eV": 6.57, "electron_affinity_hse06_eV": 4.4, "gap_at_face_eV": 0.12, "filled_surface_states_above_valence_top_eV": 0.13, "tensile_surface_stress_averaged_over_directions_N_per_m": -0.7, "outer_atoms_move_out_from_slab_middle_A": {"Cu": -0.72}, "moment_within_spheres_of_topmost_atoms_μB": {"Cu": 0.01, "Cr": {"least": 1.61, "greatest": 2.18}}, "their_moment_within_spheres_in_the_crystal_μB": {"Cu": 0.53, "Cr": 2.3}}, "structure": {"origin_choice": 2, "cell": {"a": 6.012, "c": 7.776}, "sites": [["Cu", "4a", 0, 0.75, 0.125], ["Cr", "8d", 0, 0, 0.5], ["O", "16h", 0, 0.0357, 0.2472]], "relaxed_in": "r²SCAN", "starting_structure": "a measured one from the Crystallography Open Database", "slab": {"atoms": 140, "thickness_A": 21.3, "surface_cell": {"a": 7.78, "b": 8.5, "gamma": 90.0}}}, "ground_state": {"method": "r²SCAN", "program": "dft", "energy_above_hull_meV_per_atom": 8, "magnetic_order": "antiferromagnetic", "kind_of_order_is_decided_in_this_method": false}, "notes_on_the_results": {"notes": ["The cut breaks 12.1 Cr–O (1.98 Å) and 6.0 Cu–O (1.94 to 1.99 Å) bonds per nm², for the two new faces together.", "In r²SCAN+U (U = 1 eV on Cr) the crystal has a gap of 0.13 eV. Here it's relaxed and cut without the U, which our slabs keep only for closed shells, or for magnets with a clear gap. The slab's d or f electrons may still have settled in other orbitals than the crystal's, which isn't checked directly.", "Another cut of this face gives 1.53 J/m², as the mean of its two sides.", "The remaining notes are on the crystal's structure and ground state.", "In its magnetic order, a distortion shifts atoms by up to 0.04 Å, which is averaged out in the structure that is given.", "Without a U, the gap in r²SCAN of a compound with moments on an open d shell can be several times too narrow."]}, "run_times": {"this_property": ["The learned potential PET-OMat, first guess at the structure, which DFT may not use (14 atoms): 11 s on 4 vCPUs (AMD EPYC).", "The learned potential PET-OMat, screening and relaxations of candidate slabs, 4 runs: from 3.1 min (at most 96 atoms, 1 face) to 6.6 min (at most 96 atoms, 12 faces) on 16 vCPUs, summing to 16 min.", "r²SCAN single point, 8 runs (spin-polarised): from 51 s (28 atoms, 144 k-points) to 5.4 min (140 atoms, 16 k-points, cell with vacuum) on 16 vCPUs (AMD EPYC), summing to 20 min.", "r²SCAN single point, 3 runs (14 atoms, spin-polarised): from 47 s (200 k-points) to 81 s (225 k-points) on 4 vCPUs (AMD EPYC), summing to 3.4 min.", "r²SCAN relaxation in a fixed cell, 2 runs (spin-polarised, cell with vacuum): 57 s (42 atoms, 16 k-points, 6 steps) and 4.8 min (84 atoms, 9 k-points, 10 steps) on 16 vCPUs (AMD EPYC).", "r²SCAN relaxation in a fixed cell, 14 runs (spin-polarised, cell with vacuum): from 69 s (42 atoms, 16 k-points, 7 steps) to 13 min (140 atoms, 25 k-points, 6 steps) on 16 vCPUs (AMD EPYC), summing to 68 min.", "r²SCAN relaxation in a fixed cell (140 atoms, 28 k-points, spin-polarised, cell with vacuum, 7 steps): 11 min on 32 vCPUs (AMD EPYC).", "r²SCAN single point, 26 runs (spin-polarised): from 29 s (42 atoms, 16 k-points, cell with vacuum) to 22 min (140 atoms, 15 k-points, cell with vacuum) on 16 vCPUs (AMD EPYC), summing to 2.3 h.", "r²SCAN single point, 2 runs (140 atoms, 60 k-points, spin-polarised, cell with vacuum): 9.1 to 50 min each on 32 vCPUs.", "HSE06 single point with band energies (14 atoms, 75 k-points, bands at 6 k-points, spin-polarised): 72 s on 16 vCPUs (AMD EPYC).", "r²SCAN single point with band energies, 2 runs (14 atoms, bands at 1 k-point, spin-polarised): 19 s (75 k-points) and 31 s (5×5×5 k-mesh) on 4 vCPUs (AMD EPYC).", "HSE06 single point, 5 runs (spin-polarised, cell with vacuum): from 7.9 min (42 atoms, 16 k-points) to 25 min (84 atoms, 8 k-points) on 16 vCPUs (AMD EPYC), summing to 74 min.", "HSE06 single point (84 atoms, 9 k-points, spin-polarised, cell with vacuum): 10 min on 32 vCPUs (AMD EPYC).", "r²SCAN single point with band energies (140 atoms, 16 k-points, bands at 16 k-points, spin-polarised, cell with vacuum): 11 min on 16 vCPUs (AMD EPYC).", "r²SCAN single point with band energies (140 atoms, 60 k-points, bands at 22 k-points, spin-polarised, cell with vacuum): 33 min on 32 vCPUs (Intel Xeon).", "Together these used 149 vCPU-hours.", "These runs were for 6 cuts of its faces together."]}}